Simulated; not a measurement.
{"formula": "CsErZnSe3", "space_group": "Cmcm", "property": "relaxed structure and ground state", "method": {"name": "r²SCAN0", "program": "our DFT code", "in_general": "The crystal is relaxed with density functional theory in our DFT code, a plane-wave PAW code, using r²SCAN0, a hybrid of r²SCAN with a quarter of exact exchange, with spin. DFT starts from a learned potential's guess (PET-MAD or PET-OMat) where that lies near the starting structure, and from the starting structure too where the guess goes far. A few collinear magnetic orders are tried wherever a moment survives, and the relaxation keeps the starting symmetry unless such an order lowers it. All this is at 0 K, for perfectly ordered crystals, without zero-point energy, spin–orbit coupling, a Hubbard U or long-range dispersion forces. Here r²SCAN relaxes each crystal first and searches its magnetic orders. r²SCAN0 then relaxes it again on a coarser k-mesh, and its energy is corrected to the usual mesh by the change that r²SCAN shows between the two. In HSE06, where we tested it, that leaves an error of about 2 meV per atom in an insulator, and up to 20 in a metal. Where both functionals give a crystal no moments and a gap of over 0.15 eV, and r²SCAN shows that the coarser mesh displaces its structure, that is corrected in the same way.", "caveats": ["Holding 4f in the core can leave false steps in formation energy against La and Lu, which keep it in the valence. We haven't measured them in r²SCAN0. A frozen 4f shell overstates the lanthanides' contraction. In our r²SCAN tests against measured cells, insulators' volumes were typically 2% too large with Pr or Nd and 1 to 2% too small with Dy to Tm, against 0.5% too large with Y, La or Lu.", "Our PAW files hold the 4f electrons of Er in the core, as those of a trivalent ion, so its 4f moments and levels are left out unless a method treats that shell by name."]}, "notes": ["Er is calculated as trivalent, with its 4f electrons held in the core, so their moment and levels are left out. Its PAW file is pslibrary's, regenerated by Quantum ESPRESSO 7.5's atomic code with an added f projector that was set by agreement with VASP.", "Holding 4f in the core can leave false steps in formation energy against La and Lu, which keep it in the valence. We haven't measured them in r²SCAN0. A frozen 4f shell overstates the lanthanides' contraction. In our r²SCAN tests against measured cells, insulators' volumes were typically 2% too large with Pr or Nd and 1 to 2% too small with Dy to Tm, against 0.5% too large with Y, La or Lu."], "values": {"volume_Å3_per_atom": 29.95, "density_g_per_cm3": 5.57, "band_gap_eV": 4.07, "least_direct_gap_eV": 4.13, "magnetic_order_without_4f_moments": "none"}, "structure": {"cell": {"a": 4.12, "b": 16.046, "c": 10.871}, "sites": [["Cs", "4c", 0, 0.2579, 0.25], ["Er", "4a", 0, 0, 0], ["Zn", "4c", 0, 0.5389, 0.25], ["Se", "4c", 0, 0.9465, 0.25], ["Se", "8f", 0, 0.3847, 0.5579]], "relaxed_in": "r²SCAN0", "starting_structure": "a measured one from the Crystallography Open Database", "before_relaxation": {"space_group": "Cmcm", "cell": {"a": 4.117, "b": 15.816, "c": 10.857}, "sites": [["Cs", "4c", 0, 0.2589, 0.25], ["Er", "4a", 0, 0, 0], ["Zn", "4c", 0, 0.5405, 0.25], ["Se", "4c", 0, 0.9456, 0.25], ["Se", "8f", 0, 0.3819, 0.5566]]}}, "measured": ["Measured at 153 K: a = 4.117 Å, b = 15.816 Å and c = 10.857 Å (Mitchell et al., Inorganic Chemistry, 2002; COD 4317674). The relaxed volume is 1.7% larger. In the measured cell, the relaxed fractional coordinates put every atom within 0.05 Å of its measured place."], "notes_on_the_results": {"notes": ["Relaxed CsErZnSe₃: space group Cmcm, 12 atoms in the primitive cell, 29.95 Å³ per atom, 5.57 g/cm³", "Neighbours: Cs has 8 Se (2 at 3.66, 4 at 3.72 and 2 at 3.92 Å). Er has 6 Se (4 at 2.84 and 2 at 2.85 Å) [ErSe₆ octahedron, angles 87 to 93°]. Zn has 4 Se (2 at 2.42 and 2 at 2.54 Å) [ZnSe₄ tetrahedron, angles 107 to 119°]. Se1 has 2 Zn at 2.54 Å (108° apart), 2 Er at 2.85 Å and 2 Cs at 3.66 Å. Se2 has 1 Zn at 2.42 Å, 2 Er at 2.84 Å and 3 Cs (2 at 3.72 and 1 at 3.92 Å). The shortest Er–Zn distance is 3.47 Å.", "Formation energy: −1.783 eV per atom, from bcc Cs (space group Im-3m), hcp Er (space group P6_3/mmc), hcp Zn (space group P6_3/mmc) and trigonal Se (space group P3_121).", "Magnetism: no moments. Er's 4f moment is left out, since its 4f electrons are held in the core.", "r²SCAN had relaxed the crystal to 30.02 Å³ per atom.", "Band gap (r²SCAN0): 4.07 eV, indirect, from Γ to the zone-boundary point k = (0, 1, 0). The least direct gap is 4.13 eV, at Γ. On this structure r²SCAN's gap is 2.67 eV, and its least direct gap is 2.69 eV. Here k is in the reciprocal axes of the conventional cell."]}, "run_times": {"this_calculation": ["The learned potential PET-OMat, first guess at the structure, which DFT may not use (12 atoms): 10 s on 4 vCPUs (AMD EPYC).", "Our DFT code, r²SCAN single point, 4 runs (12 atoms): from 8 s (20 k-points) to 40 s (48 k-points, spin-polarised) on 4 vCPUs (Intel Xeon), summing to 87 s.", "Our DFT code, r²SCAN relaxation (12 atoms, 48 k-points, 5 steps): 34 s on 4 vCPUs (Intel Xeon).", "Our DFT code, r²SCAN0 relaxation (12 atoms, 20 k-points, 4 steps): 3.8 min on 16 vCPUs (AMD EPYC).", "Our DFT code, r²SCAN single point with band energies (12 atoms, 48 k-points, bands at 49 k-points): 8 s on 16 vCPUs (AMD EPYC).", "Our DFT code, r²SCAN single point with band energies (12 atoms, 48 k-points, bands at 8 k-points): 18 s on 4 vCPUs (Intel Xeon).", "Our DFT code, r²SCAN0 single point with band energies (12 atoms, 48 k-points, bands at 1 k-point): 2.5 min on 16 vCPUs (Intel Xeon).", "Together these used 1.9 vCPU-hours."]}}